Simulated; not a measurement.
{"formula": "SnO2", "space_group": "P4_2/mnm", "property": "a dopant's or impurity's charge states, levels and formation energy", "of": {"defect": "interstitial Ta"}, "series": ["Guests between the atoms in SnO2 (P4_2/mnm)", "Ta between the atoms in different crystals"], "results": {"r²SCAN": {"method": {"name": "r²SCAN supercell at one k-point, searched from several starting structures in PBEsol, with more supplied afterwards, corrected for its size, and set against HSE06's band edges, with the energies of the states that are stable or nearly so from a larger supercell of 144 atoms", "program": "VASP 6.6.1 for the supercells and the alignment of the band edges, and our DFT code for the host's permittivities, gap in HSE06 and competing phases, with our own scripts for the search, the relaxations and the size correction", "known_error": "As it's run here, against 10 measured levels of interstitials (all in Si or Ge), this method was 0.08 eV off on average, or 7% of the gap (18% at worst), where guessing mid-gap is 27% off. Any that it didn't find in the gap (2) count as at its edge. That passed our mark. As it's run here, against 33 measured levels of 4d and 5d metals on a site (21 in Si or Ge), this method was 0.18 eV off on average, or 14% of the gap (35% at worst), and mostly too high, where guessing mid-gap is 26% off. Any that it didn't find in the gap (5) count as at its edge. That passed our mark. The tests of the method as it's run here weren't blind: the calculation, and our rules for which values count, were refined after results on those cases had been seen, though nothing was fitted to them. Formation energies were checked only for 8 interstitial 3d metals in Si, and were 0.43 eV (16%) from measured ones on average, and mostly too low.", "formation_energies": "They are VASP's, all lowered by 0.37 eV, which is our DFT code's difference from it on single points at a charge of +5, each with its own elements. That is because VASP's PAW files here are lighter. The codes' difference can change with the guest's valence and bonds, so at another charge most of that shift may not apply."}, "values": {"host_band_gap_in_HSE06_eV": 2.85, "stable_charges": [5, 3, 2, 1, 0], "further_charges_may_be_stable": true, "transition_levels": [{"charges": "+5/+3", "above_valence_band_eV": 2.22, "below_conduction_band_eV": 0.63}, {"charges": "+3/+2", "rests_on": "a hydrogen-like model with r²SCAN's band mass", "above_valence_band_eV": 2.63, "below_conduction_band_eV": 0.22, "kind": "shallow donor"}, {"charges": "+2/+1", "rests_on": "a hydrogen-like model with r²SCAN's band mass", "above_valence_band_eV": 2.75, "below_conduction_band_eV": 0.1, "kind": "shallow donor"}, {"charges": "+1/0", "rests_on": "a hydrogen-like model with r²SCAN's band mass", "above_valence_band_eV": 2.83, "below_conduction_band_eV": 0.02, "kind": "shallow donor"}], "formation_energy_with_fermi_level_at_valence_band_top_eV": {"+5": -7.49, "+3": -3.05, "+2": -0.42, "+1": 2.34, "0": 5.16}, "growth_for_these_energies": {"favours_the_defect": "most", "chemical_potentials_from_elements_at_0_K_eV": {"Ta": -3.92}, "in_equilibrium_with": ["elemental Sn", "solid SnTa₂O₆ from the Materials Project"]}}, "bader_charges": {"method": "Bader's partition of r²SCAN's density in our DFT code, on VASP's structures and spins, in units of e. They are usually much smaller than formal charges.", "by_the_cell's_charge": {"+5": {"guest": 3.07, "nearest_neighbours": [{"element": "O", "count": 6, "mean_charge": -1.26, "in_the_perfect_crystal": -1.31}]}, "+3": {"guest": 3.06, "nearest_neighbours": [{"element": "O", "count": 6, "mean_charge": -1.28, "in_the_perfect_crystal": -1.31}]}}}}, "HSE06": {"method": {"name": "HSE06 supercell at one k-point, with the atoms relaxed from where r²SCAN left them after a search in PBEsol, and from the structures that were supplied afterwards, and corrected for its size, with r²SCAN's changes of energy in a larger supercell of 144 atoms", "program": "Our DFT code, after the semilocal runs in VASP 6.6.1, with our own scripts for the search, the relaxations and the size correction", "known_error": "As it's run here, against 9 measured levels of interstitials (all in Si or Ge), this method was 0.13 eV off on average, or 12% of the gap (28% at worst), where guessing mid-gap is 26% off. Any that it didn't find in the gap (2) count as at its edge. That missed our pass mark, since it lacked over a fifth of the levels. It gave no value for 1 more. As it's run here, against 33 measured levels of 4d and 5d metals on a site (21 in Si or Ge), this method was 0.12 eV off on average, or 10% of the gap (32% at worst), and mostly too high, where guessing mid-gap is 26% off. Any that it didn't find in the gap (6) count as at its edge. That passed our mark. The tests of the method as it's run here weren't blind: the calculation, and our rules for which values count, were refined after results on those cases had been seen, though nothing was fitted to them."}, "values": {"host_band_gap_eV": 2.86, "stable_charges": [5, 3, 2, 1, 0], "further_charges_may_be_stable": true, "transition_levels": [{"charges": "+5/+3", "above_valence_band_eV": 2.15, "below_conduction_band_eV": 0.71}, {"charges": "+3/+2", "rests_on": "a hydrogen-like model with r²SCAN's band mass", "above_valence_band_eV": 2.64, "below_conduction_band_eV": 0.22, "kind": "shallow donor"}, {"charges": "+2/+1", "rests_on": "a hydrogen-like model with r²SCAN's band mass", "above_valence_band_eV": 2.76, "below_conduction_band_eV": 0.1, "kind": "shallow donor"}, {"charges": "+1/0", "rests_on": "a hydrogen-like model with r²SCAN's band mass", "above_valence_band_eV": 2.84, "below_conduction_band_eV": 0.03, "kind": "shallow donor"}]}}, "DD-RSH-CAM": {"method": {"name": "DD-RSH-CAM supercell at one k-point, with the atoms relaxed from where r²SCAN left them after a search in PBEsol, and from the structures that were supplied afterwards, and corrected for its size, with r²SCAN's changes of energy in a larger supercell of 144 atoms", "program": "Our DFT code, after the semilocal runs in VASP 6.6.1, with our own scripts for the search, the relaxations and the size correction", "known_error": "As it's run here, against 9 measured levels of interstitials (all in Si or Ge), this method was 0.23 eV off on average, or 20% of the gap (54% at worst), and mostly too high, where guessing mid-gap is 26% off. Any that it didn't find in the gap (2) count as at its edge. That missed our pass mark, since it lacked over a fifth of the levels. It gave no value for 1 more. As it's run here, against 31 measured levels of 4d and 5d metals on a site (21 in Si or Ge), this method was 0.17 eV off on average, or 13% of the gap (32% at worst), and mostly too high, where guessing mid-gap is 25% off. Any that it didn't find in the gap (6) count as at its edge. That passed our mark. It gave no value for 2 more. The tests of the method as it's run here weren't blind: the calculation, and our rules for which values count, were refined after results on those cases had been seen, though nothing was fitted to them."}, "values": {"host_band_gap_eV": 4.14, "stable_charges": [5, 3, 2, 1, 0], "further_charges_may_be_stable": true, "transition_levels": [{"charges": "+5/+3", "above_valence_band_eV": 3.05, "below_conduction_band_eV": 1.09}, {"charges": "+3/+2", "rests_on": "a hydrogen-like model with r²SCAN's band mass", "above_valence_band_eV": 3.92, "below_conduction_band_eV": 0.22, "kind": "shallow donor"}, {"charges": "+2/+1", "rests_on": "a hydrogen-like model with r²SCAN's band mass", "above_valence_band_eV": 4.04, "below_conduction_band_eV": 0.1, "kind": "shallow donor"}, {"charges": "+1/0", "rests_on": "a hydrogen-like model with r²SCAN's band mass", "above_valence_band_eV": 4.12, "below_conduction_band_eV": 0.03, "kind": "shallow donor"}]}}}, "formation_energy_from_the_elements_in_mid_gap": {"about": "The guest comes from its element at 0 K, and any atom that it replaces returns to its own, so no compound limits their chemical potentials. The Fermi level is in the middle of HSE06's gap, and each method has its own lowest charge there. The elements have r²SCAN's structures and magnetic orders in each method, but for weak moments and moves worth under 0.05 eV, and any change that r²SCAN found in a larger supercell is added in each. Unless it's noted otherwise, the r²SCAN and rev-vdW-DF2 values are VASP's, shifted by our DFT code's difference from it on single points in r²SCAN. The HSE06 value comes from the same code and supercells as its levels, with no dispersion forces. The rev-vdW-DF2 value comes from single points in VASP on r²SCAN's structures and spins, at each charge within 0.5 eV of the lowest in r²SCAN. HSE06's and rev-vdW-DF2's formation energies haven't been checked against measurements. HSE06's value rests on elemental Ta, and a hybrid is poorly suited to a metal with partly filled d bands. The shift of VASP's values is 0.37 eV downwards."}, "explaining_quantities": {"about": "These are for the first supercell, and the charges that came out stable, except those whose energy is only an estimate. Each functional relaxes from the last one's structure, and stops once it's predicted to gain under 8 meV more (16 in r²SCAN, after its first step), so distances may be a few hundredths of an Å off its own minimum, or still the last one's. One k-point can split bonds that should be equal, by as much as 6% for a soft centre in a narrow gap, and so a splitting of that size doesn't show a real distortion. A guest's move off its site may be false too. Orbitals are Kohn–Sham ones at the supercell's one k-point, which misses the band edges, and count from that functional's own valence-band top with no correction for the cell's charge, so they aren't transition levels. The nearest atoms needn't all be bonded.", "host_band_edges_on_r²SCAN's_structure_with_the_mean_potentials_aligned": {"r²SCAN": {"valence_band_top_eV": 0.0, "conduction_band_bottom_eV": 1.8}, "HSE06": {"valence_band_top_eV": -0.92, "conduction_band_bottom_eV": 1.93}}, "host_static_permittivity_in_r²SCAN_principal_values": [9.6, 12.0, 12.0], "r²SCAN": {"moments_and_shares": "within VASP's atomic spheres", "by_charge": {"+5": {"nearest_atoms_Å": {"O": [1.87, 1.91, 1.98, 2.0, 2.09, 2.25]}, "largest_move_of_a_host_atom_Å": 2.83, "the_cell's_moment_μB": 0, "highest_filled_orbital": {"eV": -0.13, "percent_on_the_guest": 0}, "lowest_empty_orbital": {"eV": 2.6, "percent_on_the_guest": 1}}, "+3": {"no_atom_moved_in_this_functional": true, "nearest_atoms_Å": {"O": [1.88, 1.92, 1.99, 1.99, 2.0, 2.25]}, "largest_move_of_a_host_atom_Å": 2.86, "the_cell's_moment_μB": 0, "highest_filled_orbital": {"eV": 1.38, "percent_on_the_guest": 1}, "lowest_empty_orbital": {"eV": 2.98, "percent_on_the_guest": 5}}}}, "HSE06": {"moments_and_shares": "Hirshfeld's and Voronoi's, in our DFT code", "by_charge": {"+5": {"nearest_atoms_Å": {"O": [1.85, 1.9, 1.98, 2.0, 2.09, 2.26]}, "largest_move_of_a_host_atom_Å": 2.81, "the_cell's_moment_μB": 0, "highest_filled_orbital": {"eV": -0.11, "percent_on_the_guest": 0}, "lowest_empty_orbital": {"eV": 3.74, "percent_on_the_guest": 1}}, "+3": {"nearest_atoms_Å": {"O": [1.87, 1.92, 1.98, 1.99, 2.0, 2.25]}, "largest_move_of_a_host_atom_Å": 2.86, "the_cell's_moment_μB": 0, "highest_filled_orbital": {"eV": 1.83, "percent_on_the_guest": 1}, "lowest_empty_orbital": {"eV": 4.09, "percent_on_the_guest": 2}}}}, "DD-RSH-CAM": {"moments_and_shares": "Hirshfeld's and Voronoi's, in our DFT code", "by_charge": {"+5": {"nearest_atoms_Å": {"O": [1.85, 1.9, 1.98, 1.99, 2.1, 2.26]}, "largest_move_of_a_host_atom_Å": 2.81, "the_cell's_moment_μB": 0, "highest_filled_orbital": {"eV": -0.09, "percent_on_the_guest": 0}, "lowest_empty_orbital": {"eV": 5.09, "percent_on_the_guest": 1}}, "+3": {"nearest_atoms_Å": {"O": [1.86, 1.92, 1.98, 1.99, 2.01, 2.25]}, "largest_move_of_a_host_atom_Å": 2.86, "the_cell's_moment_μB": 0, "highest_filled_orbital": {"eV": 2.2, "percent_on_the_guest": 0}, "lowest_empty_orbital": {"eV": 5.43, "percent_on_the_guest": 2}}}}}, "structure": {"host": {"relaxed_in": "r²SCAN", "relaxed_by": "our DFT code", "cell": {"a": 4.759, "c": 3.201}, "sites": [["Sn", "2a", 0, 0, 0], ["O", "4f", 0.3059, 0.3059, 0]], "starting_structure": "a measured one from the Crystallography Open Database"}, "defect_in_r²SCAN": {"supercell_vectors_Å": [[9.519, 0.0, 0.0], [0.0, 9.519, 0.0], [0.0, 0.0, 9.603]], "the_16_nearest_atoms_from_the_guest_by_charge_Å": {"+5": [["O", -0.62, 0.91, 1.5], ["O", -1.24, -1.45, -0.13], ["O", -0.6, 0.86, -1.68], ["O", 1.09, -1.05, 1.31], ["O", 1.65, 1.28, -0.08], ["O", 1.17, -0.92, -1.7], ["Sn", 2.55, 0.59, -1.7], ["Sn", 0.37, -0.14, 3.09], ["O", -2.84, 1.29, -0.11], ["Sn", 0.09, -0.04, -3.42], ["Sn", -2.15, 2.37, 1.51], ["O", -1.3, 3.3, -0.12], ["O", -1.18, -1.46, 3.04], ["Sn", -2.12, 2.33, -1.74], ["Sn", -2.13, -2.47, 1.52], ["Sn", -2.11, -2.46, -1.75]], "+3": [["O", -0.79, 0.85, 1.47], ["O", -1.21, -1.49, -0.14], ["O", 1.52, 1.27, 0.13], ["O", 1.04, -1.02, 1.36], ["O", -0.66, 0.86, -1.68], ["O", 1.27, -0.72, -1.71], ["Sn", 0.28, -0.08, 3.08], ["Sn", 2.33, 1.09, -1.74], ["O", -3.02, 1.41, -0.14], ["Sn", 0.07, -0.06, -3.44], ["O", -1.27, 3.29, -0.14], ["O", -1.21, -1.47, 3.03], ["Sn", -2.2, 2.4, 1.48], ["Sn", -2.17, -2.42, 1.51], ["Sn", -2.17, 2.38, -1.75], ["Sn", -2.17, -2.41, -1.75]]}}}, "notes": {"on all the methods": ["Charges from +5 to +1 were calculated, in a supercell of 72 atoms whose images lie 9.5 Å apart. There, at one mean-value k-point, away from Γ, VASP relaxed 52 defect structures with PBEsol, and then, with r²SCAN, the best at each charge that the defect held. A relaxation stops, often at its first step in the second functional, once it is predicted to gain under 4 meV more in the first or 8 meV in the second (16 after its first step), and that gain is counted. One that runs out of steps may have up to 50 meV left. The size correction (after Kumagai and Oba) uses a static permittivity of 9.6 to 12.0 by axis. Of the structures in PBEsol, 36 began from random places, at charges of +5, +4 and +3. Where PBEsol left other forms near the best there, the lowest few were relaxed in r²SCAN too. That stage found no clearly lower state that is counted. After all that, two more structures were supplied, since other runs of ours suggested a lower state or a further stable charge. At +5 and +3 there were two that we had reached by relaxations, at this charge or others, from a structure that a separate search of ours by DFT had found for the same defect in another supercell. Each was relaxed in r²SCAN in the first supercell and, if it was sound there, in the larger one, which decides. That lowered r²SCAN's own state by 0.32 eV at +5 and 0.21 eV at +3. Each form that we had reached so was also tried in PBEsol at any nearby charge where it seemed promising, and only the best were supplied.", "But for what was supplied, only its likeliest places and some random ones were calculated, so a lower one may have been missed.", "A guest that takes a host atom's site, and leaves that atom between the others, can count as this defect too, but the search often misses such forms. The values aren't compared with those of the two as separate defects, which may cost less.", "At a charge of +5 and +3 it has in effect taken one Sn's site in the first supercell, so the atom without a site is the host's.", "Only the nearest neighbours are listed, so longer bonds may be left out.", "Every value leaves out spin–orbit coupling, which in r²SCAN hardly changes the host's gap. It is strong in the 5d shell of Ta, so any level or spin that involves that shell is less sure.", "The host was relaxed with its symmetry kept. On a coarser k-mesh that both codes took, VASP's gap with the supercell's PAW files differs from our DFT code's in HSE06 by −0.016 eV (−0.5%), and in DD-RSH-CAM by −0.038 eV (−0.9%).", "DD-RSH-CAM's share of exact exchange comes from the electronic permittivity in r²SCAN, and wasn't made self-consistent. Fitted to the screening in the random-phase approximation on r²SCAN's bands, its inverse range is 1.46 Å⁻¹.", "The search can still miss a lower structure. In 91 settled defects of a random sample, twelve further random starting structures at each charge that they held lowered the least energy at some Fermi level by over 0.1 eV in 11, in r²SCAN's first supercell. The median of those falls was 0.4 eV (17% of the gap), and the largest 1.9 eV. Counting unstable charges too, 27 of 424 states fell by over 0.1 eV. This record's values include no such further random structures.", "To scale any error here, 0.1 eV is 3.5% of this crystal's gap in HSE06. The tests and other runs of ours that the methods' notes cite mostly used earlier builds of the programs."], "on r²SCAN": ["Aligned by the mean electrostatic potential, HSE06's valence-band top lies 0.92 eV below r²SCAN's, and its conduction-band bottom 0.13 eV above r²SCAN's, whose gap is 1.80 eV with the supercell's settings. Unless it is said below, a deep level stays put while those edges move, so its depth changes by that edge's shift.", "With r²SCAN, VASP also relaxed the states that are stable or nearly so in a larger supercell, of 144 atoms whose images lie 13.5 Å apart, and corrected them likewise. That changed their energies by +0.01 eV at +5, −0.30 eV at +4 and −0.03 eV at +3. The results include those changes, while the structures are the first cell's. Any other charge takes the change of the nearest one that was repeated. Counting from the valence-band top, the first cell alone gave (+5/+3) unsettled at 2.24 eV; (+3/+2) shallow, about 0.22 eV from the conduction-band bottom by a hydrogen-like model; (+2/+1) shallow, about 0.099 eV from the conduction-band bottom by a hydrogen-like model; (+1/0) shallow, about 0.025 eV from the conduction-band bottom by a hydrogen-like model.", "The level (+5/+3) takes more than one electron at once (negative U), and there the charge +4 lies 0.48 eV higher. The level (+3/+2) is shallow: no deeper state of its electron was found by a search that began in PBEsol, and a hydrogen-like model with a calculated band mass of 0.22 free-electron masses binds it by roughly 0.22 eV. The level (+2/+1) is shallow: no deeper state of its electron was found by a search that began in PBEsol, and a hydrogen-like model with a calculated band mass of 0.22 free-electron masses binds it by roughly 0.099 eV. The level (+1/0) is shallow: no supercell had that charge, and a hydrogen-like model with a calculated band mass of 0.22 free-electron masses binds it by roughly 0.025 eV.", "From its element at 0 K, whatever else that would form, it costs 3.92 eV less.", "At a charge of +3 the defect can capture a hole from the valence-band top, which frees 1.74 eV. Its luminescence isn't settled, since its relaxation energy depends too much on the supercell. The atoms then rearrange, by 37.4 amu^½ Å in mass-weighted distance. An atom moves by 1.5 Å or more, even to the nearest copy of the final structure. Any error in HSE06's gap passes into these energies. So this capture's relaxation may include a step from one well to another, which one pair of parabolas doesn't describe, and no phonon energy, Huang–Rhys factor, barrier or width is given. This capture is at the level (+4/+3), 1.74 eV above the valence-band top and 1.12 eV below the conduction-band bottom. That isn't among the levels above, since the state at a charge of +4 misses being stable by 0.48 eV where it comes nearest. In that state, with one unpaired electron and 47% of the atoms' spin on one Sn and one Ta, it has 6 O at 1.89 to 2.30 Å, and one Sn atom has moved 1.0 Å away from it. The guest has a host atom's site at a charge of +3 but not at +4, so the zero-phonon line and any relaxation energy include that rearrangement, which a capture may not bring about.", "Where Ta has a partly filled d or f shell, its levels are less sure, since r²SCAN misplaces such a shell. No run was made at a charge of 0, so a deeper state there isn't ruled out. No run was made at a negative charge, since the search stops where PBEsol shows no level of the defect's own for more electrons, so such a state isn't ruled out. At a charge of +5 the correction for the cell's size is 3.9 eV. It takes the charge as a point, and hasn't been tested here at so high a charge, so what rests on that state is less sure than usual. No search was made for a distortion that traps its electron on the host's atoms, and one so light is taken to stay free.", "These further numbers aren't settled. A state at a charge of +2 isn't counted, since some of the charge is in a band. If it is counted, then by r²SCAN's own states, at +5, +4, +3 and +2, (+3/+2) lies 0.66 eV inside the conduction band. A carrier in a wide orbital is counted from its band edge there, and moves with it from r²SCAN to HSE06. The energy of so spread an electron depends on the cell. At its one k-point, the perfect crystal's lowest empty level lies 0.97 eV above the conduction-band bottom.", "O₂ is taken as no richer than at 1000 K and 1 bar, and all else is at 0 K. With the Fermi level less than 1.50 eV above the valence-band top its energy is below zero, so it would form until it had pushed the Fermi level back.", "The size correction reaches 3.9 eV in the first supercell, so the energy at a charge of +5, +4 and +3 is less sure. HSE06 often makes so wide a gap too narrow, by a few tenths of an eV or, in the widest, by over 2 eV, so levels may lie further from one edge or both than is given, and one just inside the true gap may be missed. The edges' error also passes into the formation energies of charged states, and of those with a shallow or localised carrier.", "The chemical potentials rest on energies at 0 K in r²SCAN, by our DFT code, of the elements, the host and any competing phases, each relaxed within its symmetry and searched for lower magnetic states in small cells. Those phases were picked from lists of known and predicted crystals by earlier calculations and learned potentials' estimates, so one may have been missed. Unmeasured cells that seem to be only the host with a little of the guest weren't counted."], "on HSE06": ["Our DFT code then relaxed the perfect cell and six of the defect's structures in HSE06, on the same lattice. The perfect cell's atoms hardly moved. The valence-band top and the gap of 2.86 eV are HSE06's by our DFT code for the crystal's own cell, whose atoms were relaxed likewise, but on a k-mesh and with its symmetry kept. That widened the gap by 0.01 eV.", "At each structure's end our DFT code searched for a lower electronic state, with the net spin free. The atoms were held in that search, so it can miss a state that is lower only once they have moved. For the states that count it found none more than 0.03 eV lower.", "Last, this hybrid relaxed the defect straight from each supplied structure. At +5 and +3 that gave the state that counts, whose gain on relaxing is from there.", "With r²SCAN, VASP also relaxed the states that are stable or nearly so in a larger supercell, of 144 atoms whose images lie 13.5 Å apart, and corrected them likewise. That changed their energies by +0.01 eV at +5, −0.30 eV at +4 and −0.03 eV at +3. HSE06 wasn't run in that cell, and its energies at those charges are given the same changes. Any other charge takes the change of the nearest one that was repeated.", "As the Fermi level rises through the gap, the defect's charge goes from +5 to +3, then +2, then +1, then 0. (+5/+3) lies 2.15 eV above the valence-band top and 0.71 eV below the conduction-band bottom. It takes more than one electron at once (negative U), and there the charge +4 lies 0.54 eV higher. (+3/+2) is shallow: no deeper state of its electron was found, and a hydrogen-like model with a calculated band mass of 0.22 free-electron masses binds it by roughly 0.22 eV. (+2/+1) is shallow: no deeper state of its electron was found, and a hydrogen-like model with a calculated band mass of 0.22 free-electron masses binds it by roughly 0.099 eV. (+1/0) is shallow: no supercell had that charge, and a hydrogen-like model with a calculated band mass of 0.22 free-electron masses binds it by roughly 0.025 eV. No negative state was found to be stable in the gap.", "At a charge of +5, it has 6 O at 1.85 to 2.26 Å, and one Sn atom has moved 2.8 Å away from it.", "In HSE06 some of the charge is in a band at a charge of +2, so that state is left out.", "The defect's own relaxation in HSE06 gained 0.09 eV at +5, 0.03 eV at +4 and 0.03 eV at +3.", "Where Ta has a partly filled d or f shell, its levels are less sure, since its starting structures and spins come mostly from semilocal functionals, and a hybrid too can misplace such a shell. No run was made at a charge of 0, so a deeper state there isn't ruled out. No run was made at a negative charge, since the search stops where PBEsol shows no level of the defect's own for more electrons, so such a state isn't ruled out. At a charge of +5 the correction for the cell's size is 3.1 eV. It takes the charge as a point, and hasn't been tested here at so high a charge, so what rests on that state is less sure than usual. No search was made for a distortion that traps its electron on the host's atoms, and one so light is taken to stay free.", "These further numbers aren't settled. A state at a charge of +2 isn't counted, since some of the charge is in a band. If it is counted, then by HSE06's own states, at +5, +4, +3 and +2, (+3/+2) lies 0.69 eV inside the conduction band. The energy of so spread an electron depends on the cell. At its one k-point, the perfect crystal's lowest empty level lies 1.00 eV above the conduction-band bottom, and the electron gains up to 0.15 eV by exchange with itself.", "A shallow level's depth isn't the hybrid's own, since the model takes the mass and permittivity that the study in r²SCAN used. HSE06 often makes so wide a gap too narrow, by a few tenths of an eV or, in the widest, by over 2 eV, so levels may lie further from one edge or both than is given, and one just inside the true gap may be missed."], "on DD-RSH-CAM": ["Our DFT code then relaxed the perfect cell and six of the defect's structures in DD-RSH-CAM, on the same lattice. The perfect cell's atoms moved by up to 0.01 Å, which gained 0.02 eV, and the defect's structures were given the same moves beforehand. The valence-band top and the gap of 4.14 eV are DD-RSH-CAM's by our DFT code for the crystal's own cell, whose atoms were relaxed likewise, but on a k-mesh and with its symmetry kept. That widened the gap by 0.02 eV. DD-RSH-CAM's share of exact exchange falls from 100% at short range to 24% at long range, which is the inverse of the crystal's electronic permittivity, and is half way between at 0.3 Å.", "At each structure's end our DFT code searched for a lower electronic state, with the net spin free. The atoms were held in that search, so it can miss a state that is lower only once they have moved. For the states that count it found none more than 0.03 eV lower.", "Last, this hybrid relaxed the defect straight from each supplied structure. At +5 and +3 that gave the state that counts, whose gain on relaxing is from there.", "With r²SCAN, VASP also relaxed the states that are stable or nearly so in a larger supercell, of 144 atoms whose images lie 13.5 Å apart, and corrected them likewise. That changed their energies by +0.01 eV at +5, −0.30 eV at +4 and −0.03 eV at +3. DD-RSH-CAM wasn't run in that cell, and its energies at those charges are given the same changes. Any other charge takes the change of the nearest one that was repeated.", "As the Fermi level rises through the gap, the defect's charge goes from +5 to +3, then +2, then +1, then 0. (+5/+3) lies 3.05 eV above the valence-band top and 1.09 eV below the conduction-band bottom. It takes more than one electron at once (negative U), and there the charge +4 lies 0.60 eV higher. (+3/+2) is shallow: no deeper state of its electron was found, and a hydrogen-like model with a calculated band mass of 0.22 free-electron masses binds it by roughly 0.22 eV. (+2/+1) is shallow: no deeper state of its electron was found, and a hydrogen-like model with a calculated band mass of 0.22 free-electron masses binds it by roughly 0.099 eV. (+1/0) is shallow: no supercell had that charge, and a hydrogen-like model with a calculated band mass of 0.22 free-electron masses binds it by roughly 0.025 eV. No negative state was found to be stable in the gap.", "That puts (+5/+3) 0.63 eV below HSE06's conduction-band bottom.", "At a charge of +5, it has 5 O at 1.85 to 2.10 Å, and one Sn atom has moved 2.8 Å away from it.", "In DD-RSH-CAM some of the charge is in a band at a charge of +2, so that state is left out.", "The defect's own relaxation in DD-RSH-CAM gained 0.29 eV at +5, 0.14 eV at +4 and 0.11 eV at +3.", "Where Ta has a partly filled d or f shell, its levels are less sure, since its starting structures and spins come mostly from semilocal functionals, and a hybrid too can misplace such a shell. No run was made at a charge of 0, so a deeper state there isn't ruled out. No run was made at a negative charge, since the search stops where PBEsol shows no level of the defect's own for more electrons, so such a state isn't ruled out. At a charge of +5 the correction for the cell's size is 3.1 eV. It takes the charge as a point, and hasn't been tested here at so high a charge, so what rests on that state is less sure than usual. No search was made for a distortion that traps its electron on the host's atoms, and one so light is taken to stay free.", "These further numbers aren't settled. A state at a charge of +2 isn't counted, since some of the charge is in a band. If it is counted, then by DD-RSH-CAM's own states, at +5, +4, +3 and +2, (+3/+2) lies 0.49 eV inside the conduction band. The energy of so spread an electron depends on the cell. At its one k-point, the perfect crystal's lowest empty level lies 1.07 eV above the conduction-band bottom, and the electron gains up to 0.45 eV by exchange with itself.", "A shallow level's depth isn't the hybrid's own, since the model takes the mass and permittivity that the study in r²SCAN used. In our tests on oxides of Zn, Cd or main-group metals, DD-RSH-CAM's gap was usually wider than the measured one, in nine of them by 0.7 eV on average. So this gap may be too wide, and levels may lie nearer one edge or both than is given."]}, "run_times": ["HSE06 single point, with a search for lower states, in our DFT code (72 atoms): 282 s on 8 vCPUs (AMD EPYC).", "HSE06 relaxation, with a search for lower states, in our DFT code (72 atoms): 135 s on 8 vCPUs (AMD EPYC).", "HSE06 band edges of the host in our DFT code (6 atoms): 7 s on 16 vCPUs (AMD EPYC).", "HSE06 relaxation of the host's own cell in our DFT code (6 atoms): 16 s on 8 vCPUs (AMD EPYC).", "HSE06 band edges of the host in our DFT code (6 atoms): 15 s on 8 vCPUs (AMD EPYC).", "HSE06 relaxation, with a search for lower states, in our DFT code, 4 runs (73 atoms): 15 to 28 s each on one H200.", "DD-RSH-CAM single point, with a search for lower states, in our DFT code (72 atoms): 334 s on 8 vCPUs (AMD EPYC).", "DD-RSH-CAM relaxation, with a search for lower states, in our DFT code (72 atoms): 217 s on 8 vCPUs (AMD EPYC).", "DD-RSH-CAM band edges of the host in our DFT code (6 atoms): 11 s on 16 vCPUs (AMD EPYC).", "DD-RSH-CAM relaxation of the host's own cell in our DFT code (6 atoms): 16 s on 8 vCPUs (AMD EPYC).", "DD-RSH-CAM band edges of the host in our DFT code (6 atoms): 15 s on 8 vCPUs (AMD EPYC).", "DD-RSH-CAM relaxation, with a search for lower states, in our DFT code, 4 runs (73 atoms): 37 to 60 s each on one H200.", "HSE06 relaxation, with a search for lower states, in our DFT code, 2 runs (73 atoms): 15 to 17 s each on one H100.", "DD-RSH-CAM relaxation, with a search for lower states, in our DFT code, 2 runs (73 atoms): 26 to 28 s each on one H100.", "HSE06 single point of a reference in our DFT code (1 atoms): 27 s on 8 vCPUs (AMD EPYC).", "r²SCAN single point, with a search for lower states, in our DFT code, 3 runs (72 to 73 atoms): 32 to 63 s each on 8 vCPUs (AMD EPYC, AMD EPYC 9755).", "r²SCAN single point of a reference in our DFT code (1 atoms): 4 s on 8 vCPUs (AMD EPYC)."]}